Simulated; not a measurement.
{"formula": "BaSnSi3O9", "space_group": "P-6c2", "property": "point defect", "of": {"defect": "K on Ba's site"}, "method": {"name": "DD-RSH-CAM supercell at one k-point, with the atoms held where r²SCAN left them after a search in PBEsol, and corrected for its size", "program": "VASP 6.6.1, with our DFT code for the band gap and the permittivities, and pydefect 0.10.1 for the correction", "known_error": "Four deep acceptors' levels were 0.4 to 1.2 eV deeper than measured."}, "notes": ["Charges from +1 to −1 were calculated, in a supercell of 84 atoms whose images lie 9.9 Å apart. There, at one mean-value k-point, away from Γ, VASP relaxed eight defect structures with PBEsol, and then, with r²SCAN, the best at each charge that the defect held. A relaxation stops, often at its first step in the second functional, once it is predicted to gain under 4 meV more in the first or 8 meV in the second, and that gain is counted. One that runs out of steps may have up to 50 meV left. The size correction (after Kumagai and Oba) uses a static permittivity of 7.2 to 8.1 by axis.", "Only the nearest neighbours are listed, so longer bonds may be left out.", "In our tests on nine oxides of Zn, Cd or main-group metals, DD-RSH-CAM's gap was always wider than the measured one, by 0.7 eV on average. So this gap may be too wide, and levels may lie nearer one edge or both than is given.", "The remaining notes are on the crystal's structure and ground state.", "The gap in r²SCAN is typically 20 to 30% too narrow, by our tests."], "caution": "Some of these results are doubtful; see the notes after them.", "structure": {"cell": {"a": 6.753, "c": 9.888}, "sites": [["Ba", "2a", 0, 0, 0], ["Sn", "2c", "1/3", "2/3", 0], ["Si", "6k", 0.4479, 0.0503, 0.25], ["O", "6k", 0.4173, 0.2774, 0.25], ["O", "12l", 0.0873, 0.41, 0.1144]], "relaxed_in": "r²SCAN", "starting_structure": "a measured one from the Crystallography Open Database"}, "values": {"host_band_gap_eV": 8.32, "stable_charges": [0, -1], "further_charges_may_be_stable": true, "transition_levels": [{"charges": "0/-1", "above_valence_band_eV": 2.42, "below_conduction_band_eV": 5.9}]}, "ground_state": {"method": "r²SCAN", "program": "our DFT code", "energy_above_hull_meV_per_atom": 0, "magnetic_order": "none"}, "notes_on_the_results": {"notes": ["VASP then ran DD-RSH-CAM on two of the defect's structures and on the perfect cell, with the atoms held. Those are the states that were stable in r²SCAN or might become so, and the hybrid hasn't tested any other charge. The valence-band top is the perfect cell's highest level, moved by r²SCAN's step from its k-point to the true top, and the gap of 8.3 eV is DD-RSH-CAM's by our DFT code. These values leave out spin–orbit coupling, which hardly changes the ground state's gap. DD-RSH-CAM's share of exact exchange falls from 100% at short range to 36% at long range, which is the inverse of the crystal's electronic permittivity, and is half way between at 0.3 Å.", "As the Fermi level rises through the gap, the defect's charge goes from 0 to −1. (0/−1) lies 2.42 eV above the valence-band top and 5.90 eV below the conduction-band bottom. No positive state was found to be stable in the gap (but no starting structure put a second hole into the first one's distortion).", "Counting from the valence-band top, the study from r²SCAN's energies, in HSE06's gap of 5.8 eV, has (0/−1) at 1.38 eV. That puts (0/−1) 4.41 eV below HSE06's conduction-band bottom. That study's energy at a charge of 0 isn't plain r²SCAN's, whose self-interaction tends to spread a carrier. The trapped hole's energy is taken from its orbital, as calculated in the same structure without that carrier.", "At a charge of −1, it has 6 O at 2.81 Å, where Ba had 6 O at 2.77 Å. At a charge of 0, with one unpaired electron and 82% of the atoms' spin on one O, it has 6 O at 2.71 to 2.93 Å, where Ba had 6 O at 2.77 Å.", "At a charge of 0, DD-RSH-CAM leaves a force of 1.6 eV/Å, net of any in the perfect cell, on an atom, so that state might gain up to some tenths of an eV by relaxing. With self-interaction taken out, the study in r²SCAN traps a hole 1.38 eV from the valence-band top, at a charge of 0. Methods can differ by half an eV or more on such a carrier, even on one structure."]}, "run_times": {"this_property": ["Our DFT code, r²SCAN DFPT permittivity and Born charges with their ground state (28 atoms, 48 k-points, further k-points of its own for the field's response): 22 s on 16 vCPUs (Intel Xeon).", "Our DFT code, RPA@r²SCAN dielectric matrix at one q-point with its ground state (28 atoms, 4 k-points, 1,629 empty bands, 150 eV screening cutoff): 53 s on 16 vCPUs (AMD EPYC).", "Our DFT code, DD-RSH-CAM single point (28 atoms, 18 k-points): 62 s on 16 vCPUs (AMD EPYC).", "Our DFT code, DD-RSH-CAM's screened stand-in single point with band energies (28 atoms, 18 k-points, bands at 1 k-point): 2.2 min on 16 vCPUs (Intel Xeon).", "Our DFT code, r²SCAN single point (28 atoms, 48 k-points): 6 s on 16 vCPUs (AMD EPYC).", "Our DFT code, HSE06 single point with band energies (28 atoms, 18 k-points, bands at 1 k-point): 85 s on 16 vCPUs (AMD EPYC).", "Our DFT code, r²SCAN single point with band energies (28 atoms, 75 k-points, bands at 4 k-points): 21 s on 4 vCPUs (AMD EPYC).", "Our DFT code, r²SCAN DFPT Γ-point phonons, permittivity and Born charges with their ground state (28 atoms, 48 k-points, further k-points of its own for the field's response): 3.0 min on 4 vCPUs (AMD EPYC 9R45).", "pydefect, finite-size charge corrections, 13 runs: 2 to 4 s each on 4 vCPUs (AMD EPYC), summing to 36 s.", "Its runs, timed or not, include those on the perfect crystal, and the semilocal search for the defect's structures."]}}